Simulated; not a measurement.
{"property": "adsorption energy", "adsorbate": "S", "adsorbate_name": "sulfur atom", "adsorbate_formula": "S", "surface": "bare Cu(111)", "series": ["Adsorption of single atoms on bare Cu(111), changing the element", "Adsorption of S on the close-packed faces of bare metals, changing the metal", "Adsorption of S on the metals, nitrides and oxides that meet in selective deposition, changing the surface"], "definition": "The energy of the slab with one adsorbate, less those of the relaxed clean slab and the free adsorbate, so that a negative one means binding. It has no zero-point, thermal or spin–orbit term.", "method": "Plane-wave PAW DFT, with a dipole correction and Gaussian smearing of 0.2 eV, extrapolated to none. r²SCAN+rVV10 relaxed the slabs at a cutoff of 570 eV with a shifted 2×2 mesh, and their energies are single points with a shifted 4×4 mesh. rev-vdW-DF2, vdW-DF2 and RPBE each relaxed the lowest structure and its references again, with no search of its own (so a looser form may be lower in it) and with the slab scaled to its own lattice, at 510 eV (570 for vdW-DF2). The free adsorbate is in a box, at Γ with 0.01 eV of smearing. The DFT code's cutoffs are the middle of a smooth edge, and its single points have its search for lower electronic states. The slab's runs have no spin, and that with the adsorbate was tested for a magnetic state.", "slab": "The slab was cut from the bulk crystal, with 4 atomic layers. The lowest 2 are held at the bulk's places. Its cell has 64 Cu, and one adsorbate on one side, which is 1.14 per nm².", "search": "The learned potential PET-MAD with D3 and another learned potential proposed poses from 128 starts and 8 further moves. DFT took a few steps in 3 trials, and went on to relax 2. The search didn't look for reactions with the surface or for sites beneath it, which may lie lower. Starts were put in contact, so a barrier may lie between the gas and a structure here.", "known_errors": "Against 21 measured energies of atoms, CH₃, CO and NO on late transition metals, most at a higher coverage than ours, r²SCAN+rVV10 failed our check. It missed them by 0.55 eV on average (23% of their mean), always binding too strongly, and changes between like cases by 0.14 eV (38%). The other methods' errors in the energies were 20% in rev-vdW-DF2, 8% in vdW-DF2 and 8% in RPBE. For CO and NO alone r²SCAN+rVV10's error was 51%, and it put CO on another site on 4 of 5 metals where it is measured on top. None of those adsorbates had S. Against the RPA on its own structures, on Cu, Ru, Mo and TiN, r²SCAN+rVV10 bound molecules more strongly by 0.42 eV on average (44%, in 38 cases), and atoms and radicals by 0.45 eV (12%, in 17). rev-vdW-DF2 did so by 21% and 13%. In 70 random cases, two searches that were at least as thorough as this one differed by over 0.05 eV in five (by up to 1.2 eV, or about 50%), and in a sixth only one of them found a minimum with the molecule whole. So a lower structure is missed in a few per cent or more. In 25 cases, 1.3 to 2 times the area moved the energy by 0.02 eV on average (1%), and 0.19 at most. On ten metallic faces two more held layers moved CO's and O's energies by 0.06 eV on average (2%), and by 0.13 at most.", "adsorption_energy_eV": {"r²SCAN+rVV10": -4.73, "rev-vdW-DF2": -4.54, "vdW-DF2": -3.79, "RPBE": -4.04}, "in_r²SCAN+rVV10": {"geometry": {"about": "A bond here is a distance within 0.4 Å of the sum of two covalent radii, or 0.3 Å with H.", "binding": "It is bonded to 3 Cu of the surface, in a hollow with no atom of the next layer beneath it.", "bonds_to_the_surface": {"adsorbate S to surface Cu": {"ang": [2.2, 2.21, 2.21], "bond_index_ICOBI": [0.35, 0.35, 0.35]}}, "height_of_its_lowest_S_over_the_outermost_Cu_ang": 1.64, "largest_move_in_the_slab_but_for_H_ang": {"Cu": 0.1}, "shortest_distance_to_its_periodic_images_ang": 10.07}, "parts_of_the_energy_eV": {"straining_the_slab": 0.11, "joining_the_two_in_those_shapes": -4.84}, "rVV10's_term_within_the_whole_eV": -0.18, "bader_charges_e": {"net_on_the_adsorbate's_atoms": -0.63, "at_its_closest_bonds_before_and_after": {"surface Cu": [-0.03, 0.14]}}, "work_function_clean_and_covered_eV": [4.93, 5.13], "d_band_centre_of_the_clean_site_from_the_fermi_level_eV": {"Cu": -2.6}, "moments_muB": {"free_adsorbate": 2.0, "clean_slab": 0.0, "slab_with_the_adsorbate": 0.0, "of_which_on_the_adsorbate_by_hirshfeld": 0.0}, "vibrations": {"about": "Harmonic and unscaled. The slab is fixed but for atoms bonded to the adsorbate (unless 6.5 or more times as heavy as their partner), so some modes are partly the slab's. The zero-point change is with all of it fixed. The adsorbed list has only modes with over 12% of their kinetic energy on the adsorbate. Modes against the surface are rough, and those under 100 cm⁻¹ aren't listed.", "adsorbed_per_cm": [376], "change_of_zero_point_energy_on_adsorption_eV": 0.04}, "other_relaxed_structures": [{"binding": "It is bonded to 3 Cu of the surface, in a hollow with an atom of the next layer beneath it.", "closest_bonds": ["adsorbate S to surface Cu, 2.21 Å", "adsorbate S to surface Cu, 2.21 Å"], "energy_from_the_same_zero_eV": -4.69}], "structure": {"about": "In Å, from the slab's nearest atom, with z along the outward normal.", "cell_ang": [[10.07, 0.0, 0.0], [-5.035, 8.721, 0.0], [0.0, 0.0, 23.0]], "adsorbate": ["S 1.34 -0.77 1.57"], "nearest_atoms_of_the_slab": ["Cu 0.00 0.00 0.00", "Cu 2.66 0.00 -0.02", "Cu 1.33 -2.30 -0.02", "Cu 3.87 -2.23 -0.08", "Cu 1.33 2.16 -0.07", "Cu -1.21 -2.24 -0.07", "Cu 1.34 0.67 -2.09", "Cu 0.09 -1.49 -2.09", "Cu 2.59 -1.50 -2.10", "Cu 5.13 -0.04 -0.09"]}}, "as_the_other_functionals_relaxed_it": {"rev-vdW-DF2": {"lattice_longer_by_percent": 1.3, "bond_from_its_S_to_Cu_ang": 2.22}, "vdW-DF2": {"lattice_longer_by_percent": 5.4, "bond_from_its_S_to_Cu_ang": 2.27}, "RPBE": {"lattice_longer_by_percent": 3.2, "bond_from_its_S_to_Cu_ang": 2.24}}, "orbital_levels_from_the_vacuum_eV": {"about": "An empty level within 1.2 eV of the vacuum is left out.", "r²SCAN+rVV10": {"free_adsorbate": {"highest_filled": -6.37, "lowest_empty": -5.07}}}, "runs_below": "They are those on the slab with its adsorbate, and any that ran out of memory. The references' had like inputs, and are left out with their warnings. The first steps were stopped after six on purpose, which the DFT code can call a failure.", "run_times": ["relaxations with a learned potential, and not DFT (65 atoms): 5 s on one shared H100.", "search for poses with the learned potential PET-MAD-S 1.6.0 and D3 (65 atoms): 353 s on 16 vCPUs (AMD EPYC).", "r²SCAN+rVV10 first steps from several poses in the DFT code (65 atoms): 320 s on 8 vCPUs (AMD EPYC).", "r²SCAN+rVV10 forces at displaced structures, for vibrations, in the DFT code (65 atoms): 1,258 s on 8 vCPUs (AMD EPYC).", "r²SCAN+rVV10 single point (65 atoms): 871 s on 16 vCPUs (AMD EPYC).", "r²SCAN+rVV10 single point (65 atoms): 283 s on 8 vCPUs (AMD EPYC).", "rev-vdW-DF2 relaxation (65 atoms): 60 s on 8 vCPUs (AMD EPYC).", "rev-vdW-DF2 single point (65 atoms): 94 s on 8 vCPUs (AMD EPYC).", "vdW-DF2 relaxation (65 atoms): 102 s on 8 vCPUs (AMD EPYC).", "vdW-DF2 single point (65 atoms): 85 s on 16 vCPUs (AMD EPYC).", "RPBE relaxation (65 atoms): 71 s on 8 vCPUs (AMD EPYC).", "RPBE single point (65 atoms): 121 s on 16 vCPUs (Intel Xeon)."]}